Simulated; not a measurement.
{"formula": "HoFe5P3", "space_group": "Pnma", "property": "magnetic ground state among collinear orders", "method": {"name": "r²SCAN", "program": "our DFT code", "known_error": "On metals of V to Ni other than oxides and halides in our tests, it told rightly whether a magnet has a net moment or is an antiferromagnet in 82 of 96, made strong magnets' net moments 14% too large on average, and gave moments to 13 of 22 that have no magnetic order. Its competing phases and elements may have used any of our builds. Put on one zero, their energies agreed within 0.13 meV per atom in nine of ten, but about one magnetic run in fifty ended in another state."}, "notes": ["The moments are spins alone, and a site's is that within a sphere whose radius is about 0.4 of its atom's shortest bond.", "A label such as Fe1 counts that element's sites, in the structure's order.", "Ho is calculated as trivalent, with its 4f electrons held in the core, so their moment and levels are left out. Its PAW file is pslibrary's, regenerated with an added f projector that was set by agreement with VASP.", "r²SCAN puts the magnetic metals Cr, Fe and Co too low in energy beside many of their compounds, so one that has been made can seem unstable, most of all where that element is among its competing phases.", "Plain r²SCAN's moments in the antiferromagnetic metals that we tested were about right where the measured ones are large, but 1 to 2 μB too high where those are about 2 μB or less. Plain r²SCAN also gives moments, small or large, to many metals that have no magnetic order."], "caution": "Some of these results are doubtful; see the notes after them.", "values": {"magnetic_order_without_4f_moments": "antiferromagnetic", "kind_of_order_is_decided_in_this_method": true, "net_moment_without_4f_moments_μB_per_formula_unit": 0.0, "site_moments_without_4f_moments_μB": {"Fe1": [2.5, -2.5], "Fe2": [2.45, -2.45], "Fe3": [2.24, -2.24], "Fe4": [2.9, -2.9], "Fe5": [2.54, -2.54], "P1": [0.03, -0.03]}, "list_of_orders": [{"order": "the ground state's order (spins opposed in none of the Fe2–Fe3 pairs at 2.53 Å, none of the Fe1–Fe2 pairs at 2.57 Å and all of the Fe3–Fe4 pairs at 2.80 Å)", "energy_meV_per_magnetic_atom": -91}, {"order": "spins opposed in all of the Fe2–Fe3 pairs at 2.53 Å, none of the Fe1–Fe2 pairs at 2.57 Å and all of the Fe3–Fe4 pairs at 2.80 Å", "energy_meV_per_magnetic_atom": -21}, {"order": "parallel spins", "energy_meV_per_magnetic_atom": 0}]}, "structure": {"cell": {"a": 12.261, "b": 3.613, "c": 10.719}, "sites": [["Ho", "4c", 0.2079, 0.25, 0.0869], ["Fe", "4c", 0.1832, 0.25, 0.7893], ["Fe", "4c", 0.19, 0.25, 0.3801], ["Fe", "4c", 0.435, 0.25, 0.9633], ["Fe", "4c", 0.4764, 0.25, 0.2203], ["Fe", "4c", 0.4962, 0.25, 0.5892], ["P", "4c", 0.1161, 0.25, 0.5878], ["P", "4c", 0.3784, 0.25, 0.7619], ["P", "4c", 0.3795, 0.25, 0.4121]], "relaxed_in": "r²SCAN", "starting_structure": "a calculated one from the Materials Project"}, "ground_state": {"method": "r²SCAN", "program": "our DFT code", "energy_above_hull_meV_per_atom": 11}, "notes_on_the_results": {"notes": ["By their coarse meshes of k-points, the list's energies can be several meV off.", "Spins are parallel out to 2.76 Å, and opposed in all of the Fe3–Fe4 pairs at 2.80 Å and in all of the Fe2–Fe4 pairs at 2.83 Å.", "This is the lowest state found from 108 collinear starts. The list's distances and energies, per Fe, are from rougher runs with fewer k-points, on one structure close to the final one. With the two compared states relaxed and with the full k-points, this state lies 52 meV per Fe below the state whose large Fe spins are parallel. The list leaves out further states, from +6.6 up."]}}